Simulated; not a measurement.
{"formula": "NaCeON", "space_group": "R-3m", "property": "spin–orbit splittings at the band edges", "method": {"name": "r²SCAN with spin–orbit coupling", "program": "dft", "known_error": "In our tests on 11 semiconductors with no atom heavier than tellurium, r²SCAN's split-off energies were typically 5% under the measured ones (in Carrier and Wei, arXiv:cond-mat/0403409), while its gaps are usually too narrow, and its spin splittings have had only one test against measurement (Sakano et al., arXiv:1205.3005)."}, "notes": ["The bands, and so the gap, were made self-consistent with spin–orbit coupling, with no atom moved.", "The crystal has an inversion, which with time reversal keeps every level twofold, so no band's spins are split.", "Coordinates of k are in the reciprocal axes of the conventional cell.", "The remaining notes are on the crystal's structure and ground state.", "The gap in r²SCAN is typically 20 to 30% too narrow, by our tests."], "structure": {"cell": {"a": 3.806, "c": 27.385}, "sites": [["Na", "6c", 0, 0, 0.197], ["Ce", "6c", 0, 0, 0.3863], ["O", "6c", 0, 0, 0.1087], ["N", "6c", 0, 0, 0.3013]], "relaxed_in": "r²SCAN", "starting_structure": "a calculated one from the Alexandria database"}, "values": {"r²SCAN_gap_without_the_coupling_eV": 1.26, "r²SCAN_gap_with_the_coupling_eV": 1.19, "valence_top_at": "near k = (0.33, 0.33, 0)", "conduction_bottom_at": "Γ", "valence_spin_splitting_meV": 0, "valence_spin_splitting_coefficient_α_eV_Å": 0, "conduction_spin_splitting_meV": 0, "conduction_spin_splitting_coefficient_α_eV_Å": 0}, "ground_state": {"method": "r²SCAN", "program": "dft", "energy_above_hull_meV_per_atom": 90, "magnetic_order": "none"}, "notes_on_the_results": {"notes": ["Without the coupling, neither edge is a threefold level that lies clear of the other bands, so no split-off energy is given."]}, "run_times": {"this_property": ["r²SCAN+SOC single point with band energies (8 atoms, 100 k-points, with a search for the band edges over many further k-points): 7 s on 16 vCPUs (Intel Xeon)."]}}